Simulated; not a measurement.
{"formula": "Y2O2(CN2)", "space_group": "P6_3/mmc", "property": "Seebeck coefficient against doping and temperature", "of": {"carriers": "holes"}, "method": {"name": "Boltzmann equation at a constant relaxation time, on HSE06's bands with spin–orbit coupling, as our own script fitted them to its levels and r²SCAN's", "program": "The DFT code and BoltzTraP2 26.3.1", "known_error": "In our only tests with gaps over 1 eV in r²SCAN, on three oxides and TiCoSb, whose gaps reach 2.2 eV, it fell short of all 14 measured coefficients, typically by a third. Our checks add no k-points between the lines that a note describes, so a value can occasionally be off by several times what they show, above all where many bands cross near an edge, as in a supercell."}, "notes": ["Each mass is that of one parabolic band with as many holes and the same conductivity or Seebeck coefficient.", "The values without an axis are for grains of all orientations side by side.", "While one sign of carrier conducts, the coefficient depends on how the relaxation time changes with energy, and not on its length. The second set of values has scattering in proportion to the density of states, which in doped crystals missed measurements by more, nearly always falling short, and sometimes had the wrong sign.", "Doping only moves the Fermi level in the static crystal's bands, which is crude at 10²¹ per cm³. Phonon drag and polarons are left out, and whether the crystal can be so doped or so heated isn't calculated.", "The remaining notes are on the crystal's structure and ground state.", "The gap in r²SCAN is typically 20 to 30% too narrow, by our tests."], "caution": "Some of these results are doubtful; see the notes after them.", "values": {"net_doping_per_cm3": [1e+18, 1e+19, 1e+20, 1e+21], "seebeck_coefficient_microvolt_per_K": {"300 K": [725, 527, 329, 136], "600 K": [792, 594, 395, 199], "900 K": [830, 632, 434, 236]}, "seebeck_coefficient_with_scattering_by_density_of_states_microvolt_per_K": {"300 K": [698, 499, 302, 115], "600 K": [765, 566, 368, 174], "900 K": [801, 603, 405, 208]}, "seebeck_coefficient_by_axis_microvolt_per_K": {"a": {"300 K": [731, 532, 334, 136], "600 K": [789, 590, 392, 193], "900 K": [820, 622, 423, 224]}, "c": {"300 K": [712, 514, 317, null], "600 K": [null, null, null, null], "900 K": [null, null, null, null]}}, "conductivity_over_relaxation_time_1e18_per_ohm_m_s": {"300 K": [0.0085, 0.085, 0.86, 9.2], "600 K": [0.0089, 0.089, 0.89, 9.0], "900 K": [0.0087, 0.087, 0.87, 8.6]}, "conductivity_over_relaxation_time_by_axis_1e18_per_ohm_m_s": {"a": {"300 K": [0.0091, 0.091, 0.92, 10], "600 K": [0.0096, 0.096, 0.97, 9.7], "900 K": [0.0091, 0.091, 0.91, 8.9]}, "c": {"300 K": [0.0073, 0.073, 0.73, null], "600 K": [null, null, null, null], "900 K": [null, null, null, null]}}, "fermi_level_below_the_valence_band_top_eV": {"300 K": [-0.16, -0.1, -0.03, 0.05], "600 K": [-0.36, -0.24, -0.12, 0.02], "900 K": [-0.58, -0.4, -0.22, -0.02]}, "conductivity_mass_in_electron_masses": {"300 K": [3.3, 3.3, 3.3, 3.1], "600 K": [3.2, 3.2, 3.1, 3.1], "900 K": [3.2, 3.2, 3.2, 3.3]}, "seebeck_mass_in_electron_masses": {"300 K": [6.0, 6.0, 5.9, 5.3], "600 K": [5.0, 5.0, 5.0, 4.8], "900 K": [4.5, 4.5, 4.5, 4.4]}, "highest_power_factor_over_relaxation_time_1e10_W_per_m_K2_s": {"300 K": 17, "600 K": 36, "900 K": 48}, "doping_at_that_power_factor_per_cm3": {"300 K": 8e+20, "600 K": 1e+21, "900 K": 1e+21}, "seebeck_coefficient_at_that_power_factor_microvolt_per_K": {"300 K": 154, "600 K": 199, "900 K": 236}, "gap_of_these_bands_eV": 5.18}, "structure": {"cell": {"a": 3.707, "c": 16.368}, "sites": [["Y", "4f", "1/3", "2/3", 0.0887], ["C", "2b", 0, 0, 0.25], ["O", "4f", "1/3", "2/3", 0.5516], ["N", "4e", 0, 0, 0.175]], "relaxed_in": "r²SCAN", "starting_structure": "a calculated one from the Materials Project"}, "ground_state": {"method": "r²SCAN", "program": "dft", "energy_above_hull_meV_per_atom": 0, "magnetic_order": "none"}, "notes_on_the_results": {"notes": ["The bands are r²SCAN's, corrected by a fit to HSE06's own levels at 37 k-points. Near the edges the fit misses a point that is left out of it by about 1 meV, on average.", "The bands have a gap of 5.18 eV, against a gap of 4.35 eV in r²SCAN with spin–orbit coupling.", "The sums count the calculated bands' states within 1.2 eV of the band edges, with BoltzTraP2's limit on the Fermi function's argument (fd._FD_XMAX) set to 60. For the second set, our script finds the mean squared velocity at each energy in bins of 0.005 meV, on up to eight randomly shifted k-meshes.", "BoltzTraP2 interpolated the bands from 126 k-points that symmetry leaves distinct, and misses further points near the edges by about 2 meV. The crystal's lattice planes lie up to 16.4 Å apart, so each k-point near a band edge was put on a line of 12 across the zone, at right angles to those planes. As a check, the sums were repeated with lines of half as many, and with a Fourier series that is smoother from one line to the next, each time with other random shifts. That changes the given tables of Seebeck coefficients and conductivities by 5% or less, with a coefficient's size taken as at least 86 μV/K and at most 500. Any that it changes by over 5%, or doesn't give, is null, as is an axis's coefficient wherever its conductivity is. So is any mass or power factor that rests on one, or itself changes by over 10%, or whose best doping isn't settled.", "The highest power factor is sought among the dopings of 10¹⁷ to 10²¹ per cm³ that give the coefficient the carriers' own sign, and leave the Fermi level within 0.5 eV of the gap. At 600 and 900 K it is still rising at one of those limits."]}, "run_times": {"this_property": ["r²SCAN+SOC single point with band energies, 3 runs (14 atoms, 72 k-points): from 5 s (bands at 5 k-points) to 18 s (bands at 58 k-points) on 16 vCPUs (AMD EPYC), summing to 35 s.", "Gaussian-process model of a hybrid's correction to the bands, 3 runs: 1 s each on 4 vCPUs (AMD EPYC), summing to 3 s.", "HSE06+SOC single point with band energies, 2 runs (14 atoms, 25 k-points, light settings): 75 s (bands at 14 k-points) and 85 s (bands at 18 k-points) on 16 vCPUs (AMD EPYC).", "r²SCAN+SOC single point with band energies (14 atoms, 72 k-points, bands at 91 k-points): 43 s on 16 vCPUs (Intel Xeon).", "BoltzTraP2, band interpolation and Boltzmann transport, 3 runs (14 atoms, 9 bands): from 25 s (126 irreducible k-points) to 30 s (72 irreducible k-points) on 4 vCPUs (AMD EPYC), summing to 84 s.", "Together these used 69 vCPU-minutes."]}}